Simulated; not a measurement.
{"formula": "Ba2AgZn6Ga", "space_group": "C2/m", "property": "plasma frequency and Fermi velocity", "method": {"name": "r²SCAN", "program": "The DFT code and BoltzTraP2 26.3.1", "known_error": "In our tests on 28 metals, its plasma frequencies missed the measured ones by 13% in the median and were mostly too high, most of all in the magnets Fe and FeSn, at 1.7 and 2.6 times the measured."}, "notes": ["BoltzTraP2 interpolated the bands from 5348 irreducible k-points. The sums over the Fermi surface are at 300 K, without spin–orbit coupling. The plasma frequency is Drude's, unscreened. All electrons are taken to have one mean free path λ, which isn't calculated. Correlations that make electrons heavier are left out."], "caution": "The crystal's structure or ground state is in some doubt; see the notes after the results.", "values": {"plasma_frequency_eV": 3.37, "rms_fermi_velocity_1e5_m_per_s": 4.65, "resistivity_times_mean_free_path_1e-16_ohm_m2": 21.5, "lowest_plasma_frequency_eV": 2.67, "highest_plasma_frequency_eV": 3.92, "resistivity_times_mean_free_path_along_best_axis_1e-16_ohm_m2": 16.4, "resistivity_times_mean_free_path_along_worst_axis_1e-16_ohm_m2": 32.4}, "structure": {"cell": {"a": 13.337, "b": 5.155, "c": 9.043, "beta": 132.2}, "sites": [["Ba", "4i", 0.25, 0, 0.812], ["Ag", "2a", 0, 0, 0], ["Zn", "4i", 0.2497, 0, 0.4305], ["Zn", "8j", 0.033, 0.2491, 0.288], ["Ga", "2d", 0, 0.5, 0.5]], "relaxed_in": "r²SCAN", "starting_structure": "a calculated one from the Alexandria database"}, "ground_state": {"method": "r²SCAN", "program": "dft", "energy_above_hull_meV_per_atom": 88, "magnetic_order": "none"}, "notes_on_the_results": {"notes": ["The plasma frequency is 3.92 eV along b, 3.42 at 5° from c and 2.67 at 5° from the normal to the bc plane, with a root mean square of 3.37. On their own k-mesh, these sums have 0.46 states per eV and atom at the Fermi level.", "The resistivity times λ is 16.4 × 10⁻¹⁶ Ω m² along b, 21.2 along c and 32.4 normal to the bc plane, with a harmonic mean of 21.5.", "The remaining notes are on the crystal's structure and ground state.", "The crystal's relaxation moved far from the starting structure."]}, "run_times": {"this_property": ["r²SCAN single point with band energies, 11 runs (10 atoms, 240 k-points): from 10 s (bands at 104 k-points) to 59 s (bands at 1,782 k-points) on 16 vCPUs, summing to 5.0 min.", "BoltzTraP2, band interpolation and Boltzmann transport, 4 runs (10 atoms): from 4 s (5 bands, 104 irreducible k-points) to 18 s (6 bands, 1,960 irreducible k-points) on 4 vCPUs (AMD EPYC), summing to 30 s.", "BoltzTraP2, band interpolation and Boltzmann transport (10 atoms, 6 bands, 5,348 irreducible k-points): 69 s on 32 vCPUs (Intel Xeon).", "Together these used 2.0 vCPU-hours."]}}